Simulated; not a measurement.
{"material": "amorphous Al₆₀Si₂₆Hf₁₄ oxide", "family": "amorphous high-κ oxides", "design": {"base": "Al", "second": "Si", "second_percent": 26, "third": "Hf", "third_percent": 14, "fourth": null, "fourth_percent": 0, "nitrogen": 0}, "nominal_atomic_percent": {"Al": 22.22, "Hf": 5.19, "O": 62.96, "Si": 9.63}, "method": "The learned potential PET-MAD-S 1.6 cooled 6 melts of about 99 atoms (starting temperature 3500 to 4100 K) at 78 to 90 K/ps, with its pressure corrected to DFT's, to 45% of their starting temperature, and then to 300 K in a few ps. r²SCAN+rVV10 then relaxed each glass's atoms and volume at 0 K. Springs kept the hot anions from pairing. So fast a quench leaves more disorder than a real glass has, and the composition may really crystallise or unmix. VASP then calculated the cells in r²SCAN+rVV10 at one k-point, without spin. A cell counts as relaxed if no force is over 0.15 eV/Å. A learned potential proposes how the ions follow a strain or a field, and directions in which it slides are pinned. That can leave one cell's modulus a fifth too high. The moduli are Voigt's averages, an upper bound. Neighbours are counted within 1.32 times the cation's usual distance to its three nearest anions, and their means are over the cations. The mean bond length averages each kind of bond's median. The formation energy is from the elements' crystals and molecules, whose runs had their own cutoff and k-meshes, with no correction. The electrons' responses are plain r²SCAN's. The spectrum is of independent electrons on a finer mesh, with the empty bands raised by HSE06's shift. Tauc's line is fitted where α is 30,000 to 200,000 per cm, and no gap is given where it ends well below the cells' lowest transitions. The index is at 633 nm, from ε∞ in a finite field, with that spectrum's dispersion.", "check_against_measurements": {"summary": "Against measurements on dense films and bulk glasses of oxides and oxynitrides, this method's mean error, and its root-mean-square error in a change, were: density 1% low and 5% (45 cases); Young's modulus 18% low and 21% (29 cases); index 1% high and 3% (34 cases); dielectric constant κ 3% low and 37% (76 cases); Tauc gap 13% low and 23% (31 cases, and 1 with no value). Over amorphous materials of all sorts, they were 1% high and 2% for 50 bond lengths, and 1% high and 13% for 53 coordination numbers. No formation energy or thermal conductivity was compared.", "properties": {"density": {"bar": "met", "least_change_taken_as_resolved": "12%"}, "Young's modulus": {"bar": "missed, with an error in a change of 21% (23% among films), against a bar of 11% and 64% for predicting no change", "least_change_taken_as_resolved": "26%"}, "refractive index": {"bar": "missed, with an error in a change of 4.1% among films, against a bar of 3.5% and 19% for predicting no change", "least_change_taken_as_resolved": "7%"}, "dielectric constant κ": {"bar": "missed, with an error in a change of 37% (45% among films), against a bar of 15% and 90% for predicting no change", "least_change_taken_as_resolved": "57%"}, "Tauc gap": {"bar": "missed, with an error in a change of 23%, against a bar of 9% and 39% for predicting no change", "least_change_taken_as_resolved": "26%"}, "mean bond length": {"bar": "missed, with an error in a change of 2.7% among films, against a bar of 2% and 22% for predicting no change", "least_change_taken_as_resolved": "4%"}, "mean coordination number": {"bar": "missed, with an error in a change of 13% (15% among films), against a bar of 10% and 69% for predicting no change", "least_change_taken_as_resolved": "17%"}}}, "density_g_per_cm3": {"mean": 4.014, "standard_error": 0.05, "cells": 6}, "youngs_modulus_gpa": {"mean": 123.433, "standard_error": 4.527, "cells": 5}, "refractive_index": {"mean": 1.704, "standard_error": 0.006, "cells": 4}, "static_dielectric_constant": {"mean": 9.072, "standard_error": 0.48, "cells": 4}, "tauc_gap_ev": {"mean": 6.185, "standard_error": 0.052, "cells": 4}, "mean_coordination": {"mean": 4.668, "standard_error": 0.026, "cells": 6}, "mean_bond_length_angstrom": {"mean": 1.828, "standard_error": 0.002, "cells": 6}, "formation_energy_ev_per_atom": {"mean": -3.198, "standard_error": 0.01, "cells": 6}, "reuss_lower_bound_on_youngs_modulus_gpa": 105.22, "neighbours": {"Al": {"O": {"number": 4.576, "median_distance_angstrom": 1.814}}, "Hf": {"O": {"number": 6.29, "median_distance_angstrom": 2.108}}, "O": {"Al": {"number": 1.615, "median_distance_angstrom": 1.814}, "Hf": {"number": 0.521, "median_distance_angstrom": 2.108}, "Si": {"number": 0.61, "median_distance_angstrom": 1.625}}, "Si": {"O": {"number": 4.0, "median_distance_angstrom": 1.625}}}, "spectrum": {"note": "Near and below the gap it includes the defect states that so fast a quench leaves.", "photon_energy_ev": [5.2, 5.7, 6.2, 6.7, 7.2, 7.7, 8.2, 8.7, 9.2], "epsilon_2": [0.0, 0.008, 0.03, 0.153, 0.496, 0.979, 1.495, 1.703, 1.882]}, "notes_on_the_results": {"remarks": ["Cell 1 gave no elastic constants. They came out unstable, which this method's noise can cause.", "HSE06's highest filled and lowest empty levels at Γ, which may be a defect's, lie 5.54, 6.17, 5.32, 5.61 eV apart in the cells. It puts the six levels on each side of the gap 1.21 eV further apart, on average, than r²SCAN does.", "Tauc's line is fitted to the cells' mean r²SCAN spectrum of independent electrons, raised by that much, where α is 30,000 to 200,000 cm⁻¹. α first reaches 10,000 cm⁻¹ at 6.45 eV and 100,000 cm⁻¹ at 7.30 eV.", "The cells' own indices are 1.696, 1.721, 1.695, 1.704, and those cells' mean density is 4.047 g/cm³."]}, "run_times": ["melt and quench on the learned potential PET-MAD-S 1.6 (with VASP's single points, to correct its pressure), 6 runs (97 to 100 atoms): 6,521 to 7,112 s each on 4 vCPUs (AMD EPYC).", "r²SCAN+rVV10 relaxation in VASP, 6 runs (97 to 100 atoms): 231 to 605 s each on 16 vCPUs (AMD EPYC, Intel Xeon).", "r²SCAN response to a field in VASP, 4 runs (97 to 100 atoms): 555 to 1,516 s each on 16 vCPUs (AMD EPYC, Intel Xeon).", "r²SCAN+rVV10 force constants in VASP, 4 runs (97 to 100 atoms): 490 to 914 s each on 16 vCPUs (AMD EPYC, Intel Xeon).", "r²SCAN+rVV10 elastic constants in VASP, with no result: 1,140 s on 16 vCPUs (AMD EPYC).", "HSE06 levels in VASP, 4 runs (97 to 100 atoms): 80 to 155 s each on 16 vCPUs (AMD EPYC).", "r²SCAN optical spectrum in VASP, 4 runs (97 to 100 atoms): 446 to 584 s each on 16 vCPUs (AMD EPYC).", "r²SCAN+rVV10 elastic constants in VASP, 5 runs (97 to 100 atoms): 902 to 1,149 s each on 16 vCPUs (AMD EPYC)."]}